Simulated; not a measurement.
{"formula": "PuMn2", "space_group": "R-3m", "property": "electric field gradients and quadrupole couplings", "method": {"name": "r²SCAN", "program": "dft", "known_error": "In our tests on 74 crystals, none a known magnet or with a U, 83 quadrupole couplings lay typically 10% from the measured ones, but small ones can be far off, and in four salts with nearly degenerate d orbitals Fe's Mössbauer splittings were mostly 1.6 to 3 times too large."}, "notes": ["The gradients are for atoms at rest. Vzz is the tensor's principal value of largest size. A coupling is the size of eQVzz/h, for the isotope's tabulated quadrupole moment Q (Stone, IAEA, INDC(NDS)-0833, 2021). A site's number counts its element's sites in the structure's order.", "Spin–orbit coupling is left out, which can move the gradients at and beside Pu. In our tests it moved some heavy elements' by next to nothing, and Bi's in Bi₂Se₃ by over half.", "The gradients are those of the magnetic state, whose order, uneven filling of the orbitals or slight distortion can give a site a gradient or an asymmetry that the structure's symmetry forbids. Where it makes a site's atoms differ, the largest is given. An NQR line leaves out the hyperfine field of that order, which would split it.", "The remaining notes are on the crystal's structure and ground state.", "A partly filled 5f shell has several states in r²SCAN, and a calculation can end in one that is up to 0.1 eV per atom above the lowest, with another gap and another ranking of the magnetic orders. In our tests, r²SCAN's volumes for metals with moments on plutonium ran from 6% too small to 10% too large. An order of the 5f electrons can distort a crystal far more here than it really does: in our tests it strained a cubic one by 3.5%.", "The ground state's moments on plutonium are the spins alone, without the orbital moments that spin–orbit coupling brings. The real moments on plutonium, and their order, may be quite different, and in many such metals they vanish.", "DFT can miss strong correlation in the 5f bands of plutonium, so the real states at the Fermi level may be quite different.", "r²SCAN can give a metal moments that are too large, or that the real one lacks, and can choose the wrong order.", "r²SCAN's large moments on Mn made several metals' volumes over 5% too large in our tests."], "caution": "The crystal's structure or ground state is in some doubt; see the notes after the results.", "values": {"sites": {"Pu": {"Vzz_1e21_V_per_m2": null}, "Mn1": {"Vzz_1e21_V_per_m2": -4.55, "asymmetry": 0.0, "Vzz_axis": "along c", "isotope": "55Mn", "quadrupole_coupling_size_MHz": 36.3, "highest_NQR_line_MHz": 10.9}, "Mn2": {"Vzz_1e21_V_per_m2": -4.29, "asymmetry": 0.48, "Vzz_axis": "at 42° to its shortest bond (to Mn)", "isotope": "55Mn", "quadrupole_coupling_size_MHz": 34.2, "highest_NQR_line_MHz": 9.85}}}, "structure": {"cell": {"a": 5.55, "c": 12.184}, "sites": [["Pu", "6c", 0, 0, 0.3776], ["Mn", "3a", 0, 0, 0], ["Mn", "9d", 0.5, 0, 0.5]], "relaxed_in": "r²SCAN", "starting_structure": "a measured one from the Crystallography Open Database"}, "ground_state": {"method": "r²SCAN", "program": "dft", "energy_above_hull_meV_per_atom": 0, "magnetic_order": "ferrimagnetic", "kind_of_order_is_decided_in_this_method": false}, "notes_on_the_results": {"notes": ["In 10²¹ V/m², Vzz comes out as +24.5 (asymmetry 0.00) at Pu. That isn't given as a value, since the f shell may be partly filled, and this calculation can't be relied on for which of its orbitals are filled.", "By Löwdin's projections, Mn1's d orbitals hold 5.59 electrons, and dxy + dx²−y² − (dxz + dyz)/2 − dz² is −0.10, with z along the axis of Vzz; Mn2's d orbitals hold 5.60 electrons, and dxy + dx²−y² − (dxz + dyz)/2 − dz² is −0.07, with z along the axis of Vzz. These counts move charge from anions to cations, so they compare only between sites with like neighbours, and to about 0.03 electron. A positive imbalance makes Vzz more positive, but uneven p orbitals, which aren't counted, often outweigh it.", "The remaining notes are on the crystal's structure and ground state.", "Its volume ends 12% larger than in the measured structure from which it began, which is beyond the usual error.", "The crystal's relaxation began in space group Fd-3m with 6 atoms in the primitive cell, and didn't keep that symmetry.", "The magnetic order is undecided, since the lowest states are too close to rank with confidence.", "Its orders lie further apart than couplings of spins could put them, mostly by their fillings of the 5f orbitals, so the order is in doubt."]}, "run_times": {"this_property": ["r²SCAN single point with electric field gradients, 2 runs (6 atoms, spin-polarised): 47 s (12×12×12 k-mesh) and 72 s (16×16×16 k-mesh) on 16 vCPUs (AMD EPYC).", "r²SCAN single point (6 atoms, 900 k-points, spin-polarised): 71 s on 4 vCPUs (AMD EPYC).", "Together these used 36 vCPU-minutes."]}}